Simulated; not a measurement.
{"formula": "Nb3MoO8", "space_group": "Cm", "property": "vacancy", "of": {"defect": "Mo vacancy", "charge": 0}, "method": {"name": "r²SCAN+U (U = 2.7 eV on Mo) supercell, relaxed in a fixed cell", "program": "dft", "known_error": ""}, "notes": ["Only the neutral defect was calculated, though in a crystal with a gap a charged one may cost less.", "The remaining notes are on the crystal's structure and ground state.", "The gap in r²SCAN+U may be too narrow, but a U on Mo or W can also open a gap in a crystal that is really a metal.", "r²SCAN+U can choose the wrong magnetic order, or give one to a crystal that really has none."], "caution": "The crystal's structure or ground state is in some doubt; see the notes after the results.", "structure": {"cell": {"a": 12.698, "b": 4.034, "c": 6.819, "beta": 107.48}, "sites": [["Nb", "2a", 0, 0, 0], ["Nb", "2a", 0.097, 0, 0.5804], ["Nb", "2a", 0.3037, 0, 0.0141], ["Mo", "2a", 0.4032, 0, 0.6029], ["O", "2a", 0.0596, 0, 0.2875], ["O", "2a", 0.143, 0, 0.9359], ["O", "2a", 0.2506, 0, 0.6647], ["O", "2a", 0.3416, 0, 0.2897], ["O", "2a", 0.4592, 0, 0.9453], ["O", "2a", 0.5668, 0, 0.5879], ["O", "2a", 0.8321, 0, 0.9772], ["O", "2a", 0.9449, 0, 0.6518]], "relaxed_in": "r²SCAN+U (U = 2.7 eV on Mo)", "starting_structure": "a calculated one from the Alexandria database"}, "values": {"formation_energy_with_its_atom_put_in_its_element_eV": null, "element_as": null, "change_of_net_moment_muB": null}, "ground_state": {"method": "r²SCAN+U", "program": "dft", "energy_above_hull_meV_per_atom": 108, "magnetic_order": "antiferromagnetic", "kind_of_order_is_decided_in_this_method": false}, "notes_on_the_results": {"notes": ["Its energy isn't settled. The crystal itself has a lower form, into which the defect lets it relax. With the atom put back, the supercell of 96 atoms relaxes to 11 meV per atom under the crystal, or 1.03 eV in all. There Nb has moved furthest, by 0.27 Å, and to within 0.1 Å the space group is P1. It changes the moments of atoms over 5.0 Å away by up to 0.4 μB, so the supercell has left the crystal's magnetic state. In a supercell of 96 atoms that repeats every 10.8 Å, the calculation gave −1.04 eV for the vacancy, against Mo's fitted energy. The vacancy is set against the supercell relaxed without it, which lies 1.03 eV under the undistorted crystal. The cell's net moment changed by 2.00 μB. A lone vacancy's energy in this crystal may be very different, so nothing here counts as a value. A learned potential (PET-OMat) finds the crystal itself ready to distort, as DFT does, so DFT started from the undistorted crystal. There was no general search for other minima, and one may be lower. Five further starting structures for DFT had a new bond or two between the vacancy's anions, or one anion moved into the empty site. One of the first kind gave the lowest form, though those anions moved apart again. Its lead over the other forms may include the crystal's own gain.", "The remaining notes are on the crystal's structure and ground state.", "Started from a learned potential's guess instead, DFT relaxes the crystal into another form, with space group P1 and 13.73 Å³ per atom, which is 19 meV per atom lower, and which the energy above the hull doesn't count.", "The lowest calculated mixture of competing phases rests on the fitted energy of Mo, with which that metal's compounds are usually off by 0.1 eV for each of its atoms, and seldom by over 0.3. Alloys and other metal-rich compounds of Mo are left out in r²SCAN+U, and one of them might lower the mixture.", "In its magnetic order, a distortion strains the crystal by up to 0.2% and shifts atoms by up to 0.02 Å, which is averaged out in the structure that is given."]}, "run_times": {"this_property": ["The learned potential PET-OMat, relaxations of a supercell with a vacancy (95 atoms, 1 defect position): 3.6 min on 16 vCPUs (AMD EPYC).", "r²SCAN+U relaxation in a fixed cell, 20 runs (8 k-points, spin-polarised): from 4.2 min (95 atoms, 12 steps) to 14 min (95 atoms, 28 steps) on 16 vCPUs (AMD EPYC), summing to 2.5 h.", "r²SCAN+U single point, 6 runs (spin-polarised): from 18 s (24 atoms, 32 k-points) to 5.0 min (95 atoms, 36 k-points) on 16 vCPUs (AMD EPYC), summing to 18 min.", "Together these used 46 vCPU-hours.", "Its runs, timed or not, include those on the perfect crystal, but not any shared ones behind its element's energy."]}}